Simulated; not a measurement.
{"formula": "MgNiPdZn", "space_group": "F-43m", "property": "Bader charges", "method": {"name": "r²SCAN, with Bader's analysis of the density", "program": "our DFT code", "known_error": "In our tests on over 100 crystals, our DFT code's and VASP's mean charges of an element differed by 0.01 e in the median, and by about 0.3 e at most, in perchlorates, where our DFT code's match a calculation with all the electrons."}, "notes": ["A Bader charge is not an oxidation state: in a salt it's usually smaller, and in an alloy it also counts how the atoms share the space.", "Our own script averages the atoms' charges, and gives any maximum of the density on a bond between two like atoms of a non-metal or metalloid to those atoms.", "Electrons between the atoms, as in an electride, count as an atom's unless the density has a maximum there."], "caution": "The crystal's structure or ground state is in some doubt; see the notes after the results.", "values": {"mean_charges_e": {"Mg": 1.59, "Ni": -0.57, "Pd": -1.16, "Zn": 0.14}, "mean_basin_volumes_Å3": {"Mg": 5.1, "Ni": 15.8, "Pd": 20.7, "Zn": 12.9}}, "structure": {"cell": {"a": 6.019}, "sites": [["Mg", "4a", 0, 0, 0], ["Ni", "4c", 0.25, 0.25, 0.25], ["Pd", "4d", 0.75, 0.75, 0.75], ["Zn", "4b", 0.5, 0.5, 0.5]], "relaxed_in": "r²SCAN", "starting_structure": "a calculated one from the Open Quantum Materials Database"}, "ground_state": {"method": "r²SCAN", "program": "our DFT code", "energy_above_hull_meV_per_atom": 101, "magnetic_order": "ferromagnetic", "kind_of_order_is_decided_in_this_method": false}, "notes_on_the_results": {"notes": ["The remaining notes are on the crystal's structure and ground state.", "The magnetic order is undecided, since the lowest states are too close to rank with confidence. DFT often gives a metal weak moments that the real one lacks, so this one's may not be real."]}, "run_times": {"this_property": ["Our DFT code, r²SCAN single point with Bader charges (4 atoms, 16×16×16 k-mesh, spin-polarised): 56 s on 4 vCPUs (AMD EPYC)."]}}